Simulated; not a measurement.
{"formula": "Na3PaZr2Se6", "space_group": "P-1", "property": "band gap", "method": {"name": "HSE06, without phonons or spin–orbit coupling", "program": "dft", "known_error": "In our tests HSE06 left no gap in two magnets that are measured to have one of about 1 eV or more."}, "notes": ["The calculation keeps the crystal's symmetry, so it could miss a gap that needs orbitals or charges to order, or atoms to pair.", "The remaining notes are on the crystal's structure and ground state.", "Few compounds of Pa have been made, so a missing competing phase is likelier than usual.", "A partly filled 5f shell has several states in r²SCAN, and a calculation can end in one that is up to 0.1 eV per atom above the lowest, with another gap and another ranking of the magnetic orders. In our tests, r²SCAN's volumes for metals with moments on uranium, plutonium or americium ran from 6% too small to 15% too large. An order of the 5f electrons can distort a crystal far more here than it really does: in our tests it strained a cubic one by 3.5%.", "The ground state's moments on protactinium are the spins alone, without the orbital moments that spin–orbit coupling brings. The real moments on protactinium, and their order, may be quite different, and in many such metals they vanish.", "DFT can miss strong correlation in the 5f bands of protactinium, so the real states at the Fermi level may be quite different.", "r²SCAN can give a metal moments that are too large, or that the real one lacks, and can choose the wrong order."], "values": {"band_gap_eV": 0.0}, "structure": {"cell": {"a": 6.8, "b": 6.8, "c": 7.485, "alpha": 72.33, "beta": 81.36, "gamma": 60.08}, "sites": [["Na", "1a", 0, 0, 0], ["Na", "2i", 0.3259, 0.3421, 0.0013], ["Pa", "1g", 0, 0.5, 0.5], ["Zr", "2i", 0.3464, 0.8446, 0.5002], ["Se", "2i", 0.0025, 0.7686, 0.7272], ["Se", "2i", 0.3408, 0.0793, 0.7408], ["Se", "2i", 0.3439, 0.5792, 0.2722]], "relaxed_in": "r²SCAN", "starting_structure": "a calculated one from the Alexandria database"}, "ground_state": {"method": "r²SCAN", "program": "dft", "energy_above_hull_meV_per_atom": 44, "band_gap_eV": 0.0, "band_gap_with_spin_orbit_eV": 0.0, "magnetic_order": "antiferromagnetic"}, "notes_on_the_results": {"notes": ["The remaining notes are on the crystal's structure and ground state.", "The crystal's relaxation began in space group C2/m with 12 atoms in the primitive cell, and didn't keep that symmetry.", "Against the structure on which the magnetic orders were first compared, the lowest one's relaxation shifts atoms by up to 0.16 Å."]}, "run_times": {"this_property": ["HSE06 single point with band energies (24 atoms, 24 k-points, bands at 7 k-points, spin-polarised): 94 min on 32 vCPUs (Intel Xeon).", "PBEsol+U single point, with its SCF unconverged (24 atoms, 6 k-points, spin-polarised): 20 min on 4 vCPUs (Intel Xeon).", "PBEsol+U single point (24 atoms, 6 k-points, spin-polarised): 9.2 min on 16 vCPUs (Intel Xeon).", "PBEsol+U single point, 2 runs (24 atoms, 6 k-points, spin-polarised): 40 s to 4.3 min each on 4 vCPUs (Intel Xeon).", "PBEsol+U search for the lowest filling of the orbitals (24 atoms, 6 k-points, spin-polarised, light settings): 20 min on 4 vCPUs (Intel Xeon).", "HSE06 single point with band energies, with its SCF unconverged, 6 runs (24 atoms, 24 k-points, bands at 7 k-points, spin-polarised): 7.5 to 22 min each on 32 vCPUs (Intel Xeon), summing to 76 min.", "Together these used 96 vCPU-hours."]}}